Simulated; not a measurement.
{"defect": "a dangling bond on N, backed by three Ga", "passivant": "H", "place": "1.0 Å into the GaN from interface 1, GaN(1-100) under SiO₂", "stack": "SiO₂ on GaN(1-100)", "series": ["H on the dangling bonds in a stack of SiO₂ on GaN(1-100)"], "model": "The clean cell has 269 atoms and is 12.7 × 10.4 Å in the plane. It repeats 13 Å of GaN and 12 Å of amorphous SiO₂, with no vacuum. In the plane the GaN has r²SCAN's lattice constant (a = 3.184 Å). The film is one small, fully bonded network of about 2.2 g/cm³, which stands in for the glass. Each face has seven Ga–O and seven N–Si bonds to the film. The cell is one of 48 networks that were annealed by switching bonds under a model of springs, with four H atoms on chosen sorts of site. The learned potential PET-MAD relaxed the lowest, and r²SCAN chose among eight for a low energy, a clean gap, a small field in the channel and a usual density. The cell was aged until 47 anneals and pushes with PET-MAD proposed nothing that r²SCAN put 0.01 eV lower. r²SCAN then relaxed its atoms and its period. A real interface has many local structures, and this is only one.", "method": "Plane-wave PAW DFT in our DFT code, with waves that fade out about a cutoff of 510 eV and end at 561, the one k-point (¼, ¼, ¼) and 0.01 eV of Gaussian smearing. The meta-GGA r²SCAN and the screened hybrid HSE06 each relaxed all the atoms, at a fixed lattice. The learned potential PET-MAD, which knows no charge, relaxed 11 starts of the bare defect and 13 with the passivant, and proposed their forms. Rough neutral single points, and then the relaxed states' orbitals, suggested which charges could be stable with the Fermi level between about -0.9 and 4.8 eV on HSE06's scale below. No charge past ±4 was tried, nor past ±2 in a cell that differs from the clean one only by an O atom or an added H. r²SCAN relaxed the likeliest forms, and any that were built by rule, with the charge +2, +1, 0 or −1 when bare and 0 with the passivant. In each charge that the passivated one held, it also relaxed any new form among the lowest two that another learned potential found from those forms and 32 or more distortions. HSE06 relaxed the lowest of them, and further starts. Each charge's lowest state was then solved again with a free spin and a search for lower electronic states. A charge counts only if it stays at the defect, and its periodic images are removed by this study's own solution of Komsa and Pasquarello's model for layered dielectrics. The single points are only of the charges that HSE06 holds. So small a cell can't show a shallow level. A layer's band edges are calculated apart, in the same functional on a k-mesh, and lined up by the potential at its inner atoms. They are the bulk material's, and lack a thin layer's confinement, though a monolayer's are those of the lone sheet. A crystal's have r²SCAN's shift from spin–orbit coupling, which nothing else has, and a glass's lie in the tails of its bands. No energy has vibrations or temperature.", "known_errors": "Against 10 measured activation energies of H₂'s reaction with dangling bonds and of the H's loss, with zero-point terms, HSE06 was 0.35 eV off on average (16% of their size). That missed our marks, but beat predicting no change between like cases. The others' mean misses were: HISS 0.36 eV (17%), r²SCAN 0.39 eV (18%). At the Si and Ge of a channel, its barriers counted from H₂ in the gas were on average 0.33 eV too low (21%), and its energies to free an H atom 0.48 eV too high (18%). Some of the measured barriers count from H₂ dissolved in the oxide, which could move that first error by 0.1 eV (6%) either way. Those are all in Si, SiGe, SiC or SiO₂, and no other material's, passivant's or step's energy was checked. r²SCAN's anharmonic X–H stretches were on average 2.6% from 12 measured ones, some of them on free surfaces. That failed our check, as it did no better between like cases than predicting no change. Against 10 measured levels of dangling bonds at Si and SiC under SiO₂, HSE06 was 0.58 eV off on average (28% of the gap). That failed our check, as it did no better between like cases than predicting no change. On Si its +1/0 levels were on average 0.31 eV too low (28%), and its 0/−1 levels 0.13 eV too high (12%). On SiC those of a C adatom over a second-layer C, which may not be the measured centre, were 2.01 eV too high (62%). On the hollow site, which was tried afterwards, its +1/0 level was 0.43 eV too low (13%), and its 0/−1 level 0.92 eV too high (28%). Against 46 measured levels of main-group defects in bulk crystals, placed in the middle of such stacks' channels, HSE06 gave a value for 43, and was 0.13 eV off on average (7% of the gap). That missed our marks, but beat predicting no change between like cases. Against 24 measured levels of transition metals placed likewise, HSE06 was 0.18 eV off on average (13% of the gap). That passed our check. Against 9 measured levels in insulators, which are less surely assigned, HSE06 gave a value for 7, and was 0.54 eV off on average (8% of the insulator's calculated gap), mostly too low. That missed our marks, but beat predicting no change between like cases. Against 36 measured valence offsets at insulators, HSE06 was 0.73 eV off on average (36% of their size), mostly too low. That missed our marks, but beat predicting no change between like cases. HSE06's isotropic hyperfine couplings were a median of 22% from 9 measured ones. That missed our marks, but beat predicting no change between like cases. A 4×4 k-mesh moved r²SCAN's formation energies of seven defects by up to 0.03 eV (about 1%) in a stack on Si that is 12 Å wide, and a Si vacancy's by 0.18 eV (about 5%) in one of 11 Å. The search for forms had one round unless the method says two, and it can miss a lower one, above all in a glass. After one round, a harder search put some charge over 0.1 eV lower in r²SCAN in 18 of 70 random defects, by 0.55 eV on average (19% of those formation energies) and up to 1.3. After two, a third round did so in 8 of 50 others, by 0.47 eV on average (23% of those formation energies) and up to 1.0. A state with fewer than two unpaired electrons had our DFT code's light search for lower electronic states, and its standard one lowered none of 180 such states. In 139 defects, VASP's r²SCAN levels on the same structures differed by 0.02 eV on average (0.8% of the first layer's HSE06 gap). In 73 cases drawn at random, a wider search from another seed found a passivated form over 0.1 eV lower in r²SCAN for 21, by up to 3.44 eV (74% of its binding energy). In 69 cases, VASP's r²SCAN binding energy on the same structures differed by 0.03 eV on average (0.5%).", "notes": ["The passivated site is the clean stack's own, which was built round this H.", "In each charge the search preferred forms in which the passivant stays as a cap on that atom. One with other bonds can be lower.", "The lone interstitial: In HSE06's charge +1 it brings the new bonds N87–H270 and Ga99–H270. In HSE06's charge −1 it brings the new bonds Ga85–H270, Ga86–H270 and Ga117–H270.", "With the passivant: No other charge was run, as no form had an orbital at the defect that could take one in that range. This cell can't show a shallow level."], "conventions": "Edges, levels and orbitals count from each functional's own valence edge of GaN, where that layer comes nearest to the bare defect, though a lone interstitial inside that layer counts from the edge at its own place. A built-in field makes that edge vary with depth, which moves any energy that changes the charge. A binding energy is what it takes to remove the passivant, and a reaction energy is negative where passivation gives energy off. An energy at an edge or at mid-gap has the Fermi level there in GaN, and each defect in its lowest held charge. Atoms keep their numbers in the clean stack, added ones follow those, and z runs across the layers. Each near atom is at its periodic image nearest the defect, so a bond may cross the cell's edge. An IAO charge is an atom's charge in our DFT code's intrinsic atomic orbitals.", "band_edges_eV": {"HSE06": {"GaN": {"valence": 0.0, "conduction": 3.21}, "amorphous SiO₂": {"valence": -0.89, "conduction": 6.58}}, "HISS": {"GaN": {"valence": 0.0, "conduction": 4.06}, "amorphous SiO₂": {"valence": -1.15, "conduction": 7.39}}, "TASK": {"GaN": {"valence": 0.0, "conduction": 3.11}, "amorphous SiO₂": {"valence": -0.74, "conduction": 7.75}}, "r²SCAN": {"GaN": {"valence": 0.0, "conduction": 2.36}, "amorphous SiO₂": {"valence": -0.61, "conduction": 5.75}}, "G₀W₀ from HSE06, in the bulk crystal, on HSE06's scale, with no like correction to the defect's levels": {"known_error": "G₀W₀'s edges aren't shown to be better than the hybrids'. It has no vertex terms or vibrations, its gap of Si is 1.41 eV, or 26% over the 1.12 measured at room temperature, and a start from r²SCAN made seven crystals' gaps 6 to 15% narrower.", "GaN": {"valence": -0.8, "conduction": 3.11}}}, "binding_energy_eV": {"against a free H atom": {"with both in charge 0": {"HSE06": 4.98, "HISS": 4.98, "r²SCAN": 4.92}, "at the valence edge": {"HSE06": 4.98, "HISS": 4.98, "r²SCAN": 4.92}, "at mid-gap": {"HSE06": 4.79, "HISS": 4.85, "r²SCAN": 4.62}, "at the conduction edge": {"HSE06": 3.18, "HISS": 2.83, "r²SCAN": 3.44}}, "against interstitial H, as found at one place 5.7 Å into the GaN": {"at the valence edge, where HSE06 gives that the charge +1": {"HSE06": 2.07, "r²SCAN": 2.51}, "at mid-gap, where HSE06 gives that the charge +1": {"HSE06": 3.48, "r²SCAN": 3.4}, "at the conduction edge, where HSE06 gives that the charge −1": {"HSE06": 2.59, "r²SCAN": 3.01}}}, "reaction_energy_at_mid-gap_eV": {"exchanging atoms with H₂ molecules": {"HSE06": -2.52, "HISS": -2.59, "r²SCAN": -2.29}}, "effect on the gap of GaN": {"bare, it has a deep level in the gap; with the passivant, it is neutral across the gap": ["HSE06", "HISS", "r²SCAN"]}, "lowest_held_charges_as_the_Fermi_level_rises_through_that_gap": {"bare": {"HSE06": ["0", "−1"], "HISS": ["0", "−1"], "TASK": ["0", "−1"], "r²SCAN": ["0", "−1"]}, "passivated": {"HSE06": ["0"], "HISS": ["0"], "r²SCAN": ["0"]}}, "charge_transition_levels_eV": {"bare": {"0/−1": {"HSE06": 1.41, "HISS": 1.9, "TASK": 0.87, "r²SCAN": 0.88}}, "passivated": "No deep level was found."}, "agreement_of_the_functionals": {"spread_of_the_binding_energy_at_mid-gap": "0.23 eV, or 5% of HSE06's binding energy", "all_give_the_reaction_with_the_elements_one_sign": true, "all_give_one_effect_on_the_gap": true}, "bare_at_mid-gap_in_HSE06": [{"charge": "−1", "net_spin_moment_mu_B": 0, "atoms": [{"atom": "N158", "bonds_angstrom": {"Ga134": 1.846, "Ga157": 1.847, "Ga141": 1.849}, "bond_angles_degrees": [110.9, 112.1, 113.9], "iao_charge": -0.92, "iao_charge_in_the_clean_stack": -0.83}], "largest_move_of_a_host_atom_angstrom": {"within 5 Å": 0.1, "beyond": 0.04}, "localised_orbitals": [{"eV": 1.0, "spin": "both", "filling": 1.0, "share_on_the_near_atoms": 0.92, "largest_shares": {"N158": 0.64}}], "included_correction_for_periodic_images_eV": 0.13}], "passivated_in_HSE06": [{"charge": "0", "net_spin_moment_mu_B": 0, "atoms": [{"atom": "N158", "bonds_angstrom": {"H162": 1.02, "Ga157": 1.934, "Ga134": 1.947, "Ga141": 1.95}, "bond_angles_degrees": [106.8, 107.8, 109.7, 109.8, 110.8, 111.8], "iao_charge": -0.83, "iao_charge_in_the_clean_stack": -0.83}, {"atom": "H162", "bonds_angstrom": {"N158": 1.02}, "iao_charge": 0.33, "iao_charge_in_the_clean_stack": 0.33}], "distances_across_the_defect_angstrom": {"N158–H162": 1.02}, "largest_move_of_a_host_atom_angstrom": {"within 5 Å": 0.0, "beyond": 0.0}, "included_correction_for_periodic_images_eV": 0.0, "near_atoms_angstrom": {"N158": [-0.01, -0.14, -0.49], "H162": [0.01, 0.14, 0.49], "Ga157": [-0.03, -2.07, -0.54], "Ga141": [1.59, 0.57, -1.35], "Ga134": [-1.64, 0.55, -1.32], "O224": [2.3, -0.35, 1.93], "O239": [-0.19, -2.88, 1.06], "O227": [0.1, 2.77, 1.46], "Ga159": [-0.01, 3.16, -0.32], "N136": [-1.57, 2.5, -1.33], "N142": [1.55, 2.52, -1.33], "N146": [3.22, -0.13, -0.52], "N152": [-3.26, -0.14, -0.41], "N144": [1.6, -2.7, -1.41], "N140": [-1.63, -2.67, -1.46], "O225": [-2.69, -0.12, 2.31], "N124": [1.58, -0.08, -3.19], "N123": [-1.61, -0.07, -3.18], "O243": [1.02, 1.27, 3.46]}}], "hydrogen's_vibrations_in_r²SCAN": {"charge": "0", "stretches_with_only_that_bond's_atoms_moving_per_cm": [{"bond": "N158–H162", "length_angstrom": 1.023, "with_H": {"harmonic": 3424, "anharmonic_fundamental": 3278}, "with_D": {"harmonic": 2502, "anharmonic_fundamental": 2423}}], "harmonic_modes_of_its_H_with_all_other_atoms_held_per_cm": [922, 940, 3315], "their_zero_point_energy_eV": {"H": 0.321, "D": 0.227}}, "higher_forms_with_the_passivant": {"charge 0": {"r²SCAN": [{"eV_higher": 1.39, "net_spin_moment_mu_B": 0}]}}, "run_times": ["r²SCAN relaxation in our DFT code, 34 runs (268 to 270 atoms): 61 to 677 s each on 16 vCPUs (AMD EPYC, Intel Xeon).", "search of the defect's forms with the learned potential PET-MAD, 4 runs (268 to 270 atoms): 154 to 523 s each on 16 vCPUs (AMD EPYC, Intel Xeon).", "r²SCAN single point with a search for lower states in our DFT code, 8 runs (268 to 270 atoms): 144 to 631 s each on 16 vCPUs (AMD EPYC, Intel Xeon).", "r²SCAN rough single points on the proposed forms in our DFT code, 8 runs (268 to 270 atoms): 98 to 224 s each on 16 vCPUs (AMD EPYC, AMD EPYC 9755, Intel Xeon).", "HSE06 relaxation in our DFT code, 4 runs (268 to 269 atoms): 459 to 930 s each on 16 vCPUs (AMD EPYC, Intel Xeon).", "HSE06 single point with a search for lower states in our DFT code, 2 runs (269 to 270 atoms): 43 to 64 s each on one H200.", "HSE06 relaxation in our DFT code (268 atoms): 703 s on 32 vCPUs (Intel Xeon).", "HSE06 single point with a search for lower states in our DFT code, 4 runs (268 to 269 atoms): 736 to 2,045 s each on 32 vCPUs (AMD EPYC, Intel Xeon).", "HISS single point with a search for lower states in our DFT code, 3 runs (268 to 269 atoms): 56 to 66 s each on one H200.", "TASK single point with a search for lower states in our DFT code, 3 runs (268 to 269 atoms): 142 to 252 s each on 16 vCPUs (AMD EPYC, Intel Xeon).", "relaxations with a learned potential, and not DFT, 7 runs (269 to 270 atoms): 7 to 18 s each on one shared H100.", "HISS single point with a search for lower states in our DFT code (269 atoms): 1,071 s on 32 vCPUs (AMD EPYC).", "r²SCAN displacements of hydrogen in our DFT code (269 atoms): 883 s on 16 vCPUs (Intel Xeon).", "HSE06 relaxation in our DFT code, 3 runs (270 atoms): 16 to 20 s each on one H100.", "HSE06 relaxation in our DFT code (270 atoms): 28 s on one H200.", "HSE06 single point with a search for lower states in our DFT code, 2 runs (270 atoms): 47 s each on one H100."]}